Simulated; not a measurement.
{"formula": "In8As7P", "space_group": "F-43m", "property": "point defect", "of": {"defect": "interstitial As"}, "method": {"name": "HSE06 supercell at one k-point, with the atoms held where r²SCAN+rVV10 left them after a search in PBEsol, and corrected for its size", "program": "VASP 6.6.1, with our DFT code for the band gap and the permittivities, and pydefect 0.10.1 for the correction", "known_error": "This sort of defect wasn't checked systematically, but donors' levels deeper than 0.1 eV were 0.3 eV from measured ones on average, and anion vacancies' 0.5 eV."}, "notes": ["Charges from +3 to −3 were calculated, in a supercell of 64 atoms whose images lie 12.1 Å apart. There, at one mean-value k-point, away from Γ, VASP relaxed 32 defect structures with PBEsol, and then, with r²SCAN+rVV10, the best at each charge that the defect held. A relaxation stops, often at its first step in the second functional, once it is predicted to gain under 4 meV more in the first or 8 meV in the second, and that gain is counted. One that runs out of steps may have up to 50 meV left. The size correction (after Kumagai and Oba) uses a static permittivity of 14.5, from our DFT code's perturbation theory with r²SCAN. That functional gives this crystal a direct gap of only 0.26 eV, so the permittivity is a rough one, from a coarse k-mesh that avoids the points of high symmetry.", "Each charge's spin was chosen in PBEsol, at a k-point that splits degenerate levels, so a higher one may be the true one. Only its likeliest places were calculated, so a lower one may have been missed. Only the nearest neighbours are listed, so longer bonds may be left out."], "caution": "Some of these results are doubtful; see the notes after them.", "structure": {"cell": {"a": 12.114}, "sites": [["In", "16e", 0.1251, 0.1251, 0.1251], ["In", "16e", 0.6228, 0.6228, 0.6228], ["As", "4a", 0, 0, 0], ["As", "24g", 0.5004, 0.25, 0.25], ["P", "4b", 0.5, 0.5, 0.5]], "relaxed_in": "r²SCAN+rVV10", "starting_structure": "an ordered model of a disordered alloy, made by putting other elements into a structure from the Materials Project or the Crystallography Open Database and relaxing it with the learned potential PET-OMat"}, "values": {"host_band_gap_eV": 0.53, "stable_charges": [3, 2, 1, 0], "transition_levels": [{"charges": "+3/+2", "above_valence_band_eV": 0.09, "below_conduction_band_eV": 0.44}, {"charges": "+2/+1", "above_valence_band_eV": 0.21, "below_conduction_band_eV": 0.32}, {"charges": "+1/0", "above_valence_band_eV": 0.49, "below_conduction_band_eV": 0.04}]}, "ground_state": {"method": "r²SCAN+rVV10", "program": "our DFT code", "energy_above_hull_meV_per_atom": 2, "magnetic_order": "none"}, "notes_on_the_results": {"notes": ["VASP then ran HSE06 on five of the defect's structures and on the perfect cell, with the atoms held. Those are the states that were stable in r²SCAN or might become so, and the hybrid hasn't tested any other charge. The valence-band top is the perfect cell's highest level, moved by r²SCAN's step from its k-point to the true top, and the gap of 0.5 eV is HSE06's by our DFT code.", "As the Fermi level rises through the gap, the defect's charge goes from +3 to +2, then +1, then 0. (+3/+2) lies 0.09 eV above the valence-band top and 0.44 eV below the conduction-band bottom. (+2/+1) lies 0.21 eV above the valence-band top and 0.32 eV below the conduction-band bottom. (+1/0) lies 0.49 eV above the valence-band top and 0.04 eV below the conduction-band bottom. No negative state was found to be stable in the gap (though the crossing (0/−1) lies only 0.50 eV inside the conduction band).", "Counting from the valence-band top, the study from r²SCAN+rVV10's energies, in the same gap, has (+2/+1) at 0.13 eV; (+1/0) at 0.42 eV.", "At a charge of 0, with one unpaired electron and 68% of the atoms' spin on one As and one P, it has 1 P at 2.33 Å and 1 In at 2.55 Å, and one P atom has moved 1.2 Å away from it. At a charge of +1, it has 3 As at 2.54 to 2.57 Å and 3 In at 2.80 to 2.84 Å. At a charge of +2, with one unpaired electron and 56% of the atoms' spin on one As, it has 3 As at 2.56 Å and 3 In at 2.98 Å. At a charge of +3, it has 4 As at 2.59 to 2.62 Å.", "That near the valence-band top, and at so high a charge, (+3/+2) and (+2/+1) may not lie in the gap at all, given the error of the correction for the cell's size.", "The charge +2 is stable by only 0.06 eV, which is within this method's error, so it may not be stable at all.", "The remaining notes are on the crystal's structure and ground state.", "In r²SCAN+rVV10, a gap as narrow as this crystal's is often half the real one, or less."]}, "run_times": {"this_property": ["Our DFT code, r²SCAN single point, 2 runs (16 atoms): 9 s (3×3×3 k-mesh) and 18 s (5×5×5 k-mesh) on 4 vCPUs (AMD EPYC).", "Our DFT code, r²SCAN single point with band energies (16 atoms, 4×4×4 k-mesh, bands at 32 k-points): 14 s on 16 vCPUs (AMD EPYC).", "Our DFT code, r²SCAN single point with band energies, 3 runs (16 atoms, 4×4×4 k-mesh): from 13 s (bands at 2 k-points) to 17 s (bands at 4 k-points) on 4 vCPUs (AMD EPYC), summing to 45 s.", "Our DFT code, HSE06 single point (16 atoms, 4×4×4 k-mesh): 1.7 min on 16 vCPUs (AMD EPYC).", "Our DFT code, HSE06 single point with band energies (16 atoms, 4×4×4 k-mesh, bands at 2 k-points): 2.8 min on 16 vCPUs (AMD EPYC).", "Our DFT code, r²SCAN DFPT permittivity and Born charges with their ground state (16 atoms, 3×3×3 k-mesh): 91 s on 16 vCPUs (AMD EPYC).", "Our DFT code, r²SCAN DFPT Γ-point phonons with their ground state (16 atoms, 3×3×3 k-mesh): 12 min on 16 vCPUs (AMD EPYC).", "pydefect, finite-size charge corrections, 38 runs: 2 to 3 s each on 4 vCPUs, summing to 85 s.", "Its runs, timed or not, include those on the perfect crystal, and the semilocal search for the defect's structures."]}}